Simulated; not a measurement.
{"formula": "C5H6CdCl3N3O2", "space_group": "C2/c", "property": "electric field gradients and quadrupole couplings", "method": {"name": "r²SCAN+rVV10", "program": "dft", "known_error": "In our tests on 74 crystals, 83 quadrupole couplings of various elements lay typically 10% from the measured ones, and within 25% four times in five, though small ones can be far off."}, "notes": ["The gradients are for atoms at rest. Vzz is the tensor's principal value of largest size. A coupling is the size of eQVzz/h, for the isotope's tabulated quadrupole moment Q (Stone, IAEA, INDC(NDS)-0833, 2021). A site's number counts its element's sites in the structure's order.", "Our tests had no ²H, and no ¹⁴N in a molecule. Where water or a CH₃, NH₃ or NH₄ group turns, a measured coupling is an average, and can be far smaller.", "The remaining notes are on the crystal's structure and ground state.", "The gap in r²SCAN+rVV10 is typically 20 to 30% too narrow, by our tests."], "caution": "Some of these results are doubtful; see the notes after them.", "values": {"sites": {"Cd": {"Vzz_1e21_V_per_m2": -4.2, "asymmetry": 0.95}, "C1": {"Vzz_1e21_V_per_m2": -2.91, "asymmetry": 0.76}, "C2": {"Vzz_1e21_V_per_m2": -3.64, "asymmetry": 0.91}, "C3": {"Vzz_1e21_V_per_m2": 2.06, "asymmetry": 0.8}, "C4": {"Vzz_1e21_V_per_m2": 2.51, "asymmetry": 0.71}, "C5": {"Vzz_1e21_V_per_m2": 4.28, "asymmetry": 0.35}, "O1": {"Vzz_1e21_V_per_m2": -21.7, "asymmetry": 0.75, "isotope": "17O", "quadrupole_coupling_size_MHz": 13.4, "highest_NQR_line_MHz": 3.7}, "O2": {"Vzz_1e21_V_per_m2": -22.2, "asymmetry": 0.67, "isotope": "17O", "quadrupole_coupling_size_MHz": 13.7, "highest_NQR_line_MHz": 3.84}, "N1": {"Vzz_1e21_V_per_m2": -6.32, "asymmetry": 0.48, "isotope": "14N", "quadrupole_coupling_size_MHz": 3.12, "highest_NQR_line_MHz": 2.72}, "N2": {"Vzz_1e21_V_per_m2": -3.98, "asymmetry": 0.73, "isotope": "14N", "quadrupole_coupling_size_MHz": 1.97, "highest_NQR_line_MHz": 1.84}, "N3": {"Vzz_1e21_V_per_m2": -1.98, "asymmetry": 0.24, "isotope": "14N", "quadrupole_coupling_size_MHz": 0.981, "highest_NQR_line_MHz": 0.794}, "H1": {"Vzz_1e21_V_per_m2": 3.27, "asymmetry": 0.18, "isotope": "2H", "quadrupole_coupling_size_MHz": 0.226, "highest_NQR_line_MHz": 0.18}, "H2": {"Vzz_1e21_V_per_m2": 2.98, "asymmetry": 0.18, "isotope": "2H", "quadrupole_coupling_size_MHz": 0.206, "highest_NQR_line_MHz": 0.164}, "H3": {"Vzz_1e21_V_per_m2": 3.0, "asymmetry": 0.19, "isotope": "2H", "quadrupole_coupling_size_MHz": 0.208, "highest_NQR_line_MHz": 0.166}, "H4": {"Vzz_1e21_V_per_m2": 2.72, "asymmetry": 0.06, "isotope": "2H", "quadrupole_coupling_size_MHz": 0.188, "highest_NQR_line_MHz": 0.144}, "H5": {"Vzz_1e21_V_per_m2": 2.79, "asymmetry": 0.07, "isotope": "2H", "quadrupole_coupling_size_MHz": 0.192, "highest_NQR_line_MHz": 0.148}, "H6": {"Vzz_1e21_V_per_m2": 2.65, "asymmetry": 0.02, "isotope": "2H", "quadrupole_coupling_size_MHz": 0.183, "highest_NQR_line_MHz": 0.138}, "Cl1": {"Vzz_1e21_V_per_m2": -3.95, "asymmetry": 0.12, "Vzz_axis": "at 19° to the line to its nearest atom, an H", "isotope": "35Cl", "quadrupole_coupling_size_MHz": 7.81, "highest_NQR_line_MHz": 3.91}, "Cl2": {"Vzz_1e21_V_per_m2": 9.34, "asymmetry": 0.57, "Vzz_axis": "at 29° to its shortest bond (to Cd)", "isotope": "35Cl", "quadrupole_coupling_size_MHz": 18.5, "highest_NQR_line_MHz": 9.72}, "Cl3": {"Vzz_1e21_V_per_m2": 5.82, "asymmetry": 0.62, "Vzz_axis": "at 55° to the line to its nearest atom, an H", "isotope": "35Cl", "quadrupole_coupling_size_MHz": 11.5, "highest_NQR_line_MHz": 6.11}, "Cl4": {"Vzz_1e21_V_per_m2": 9.07, "asymmetry": 0.29, "Vzz_axis": "at 87° to the line to its nearest atom, an H", "isotope": "35Cl", "quadrupole_coupling_size_MHz": 17.9, "highest_NQR_line_MHz": 9.08}}}, "structure": {"cell": {"a": 27.893, "b": 10.344, "c": 7.175, "beta": 95.75}, "sites": [["Cd", "8f", 0.0335, 0.1704, 0.4803], ["C", "8f", 0.1301, 0.3823, 1.0004], ["C", "8f", 0.1526, 0.1647, 0.9429], ["C", "8f", 0.1714, 0.4268, 0.9196], ["C", "8f", 0.1918, 0.2072, 0.8597], ["C", "8f", 0.2017, 0.34, 0.8491], ["O", "8f", 0.2078, 0.0002, 0.274], ["O", "8f", 0.2433, 0.3476, 0.2944], ["N", "8f", 0.0981, 0.46, 0.065], ["N", "8f", 0.1237, 0.252, 1.0112], ["N", "8f", 0.2207, 0.1136, 0.774], ["H", "8f", 0.0678, 0.4258, 0.1164], ["H", "8f", 0.0952, 0.2156, 0.0748], ["H", "8f", 0.1019, 0.4424, 0.5477], ["H", "8f", 0.1431, 0.0639, 0.9561], ["H", "8f", 0.1778, 0.4702, 0.4129], ["H", "8f", 0.233, 0.3727, 0.7843], ["Cl", "4e", 0, 0.3545, 0.25], ["Cl", "4e", 0, 0.7097, 0.25], ["Cl", "8f", 0.0519, 0.051, 0.1417], ["Cl", "8f", 0.1188, 0.2429, 0.4806]], "relaxed_in": "r²SCAN+rVV10", "starting_structure": "a measured one from the Crystallography Open Database"}, "ground_state": {"method": "r²SCAN+rVV10", "program": "dft", "energy_above_hull_meV_per_atom": 300, "magnetic_order": "none"}, "notes_on_the_results": {"notes": ["By Löwdin's projections, Cl2's p orbital along the axis of Vzz holds 1.82 electrons, and the two across it 1.95 each on average; Cl3's p orbital along the axis of Vzz holds 1.85 electrons, and the two across it 1.92 each on average; Cl4's p orbital along the axis of Vzz holds 1.83 electrons, and the two across it 1.94 each on average. These counts move charge from anions to cations, so they compare only between sites with like neighbours, and to about 0.03 electron. In our tests an imbalance of under 0.2 electron followed the gradient poorly.", "Where the asymmetry is near 1, Vzz's sign and axis say little.", "The remaining notes are on the crystal's structure and ground state.", "Its volume ends 5% smaller than in the measured structure from which it began. The calculation leaves out thermal and zero-point expansion."]}, "run_times": {"this_property": ["r²SCAN+rVV10 single point with electric field gradients (80 atoms, 40 k-points): 25 s on 16 vCPUs (AMD EPYC).", "r²SCAN+rVV10 single point (80 atoms, 40 k-points): 36 s on 16 vCPUs (AMD EPYC).", "Together these used 16 vCPU-minutes."]}}